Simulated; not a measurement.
{"formula": "Sr2Zn3Ga2", "space_group": "C2/m", "property": "optical response and colour of a metal", "method": {"name": "r²SCAN", "program": "dft", "known_error": "In our tests on 21 metals, its reflectance near 633 nm missed the measured one by 4 percentage points in the median, but by 19 to 28 in copper, TiN and AuAl₂, and in an earlier test by 38 in VN."}, "notes": ["The spectrum is that of independent particles, without local fields or spin–orbit coupling. The free electrons' damping isn't calculated, but taken as 0.1 eV. The transitions between bands are smeared by 0.1 eV, and their lifetimes, which would smooth peaks and dips, are left out.", "A reflectance is a flat surface's at normal incidence, and the colour is that of its mirror reflection in daylight. They and ε are means over polarisations. The film is free-standing and has that mean ε, and the sunlight is AM1.5G. The sphere is far smaller than the wavelength, and a value for a range is a mean over photon energy.", "The lowest plasmon is taken as the first energy at which ε₁ rises through zero with an ε₂ under 2, or under 5 if that zero is sharp. The strongest peak of energy loss can lie far higher. Over 8 eV ε₁ often grazes zero, so the plasmon can be many eV wide, and another zero could have counted. Its energy hasn't been tested against measurement."], "structure": {"cell": {"a": 11.797, "b": 4.264, "c": 6.94, "beta": 104.52}, "sites": [["Sr", "4i", 0.3227, 0, 0.2703], ["Zn", "2a", 0, 0, 0], ["Zn", "4i", 0.0505, 0, 0.3671], ["Ga", "4i", 0.4007, 0, 0.8179]], "relaxed_in": "r²SCAN", "starting_structure": "a calculated one from the Alexandria database"}, "values": {"unscreened_plasma_energy_of_free_electrons_eV": 4.04, "least_unscreened_plasma_energy_over_polarisations_eV": 2.55, "polarisation_of_plasmon_and_onset": "in the direction in which the crystal conducts best", "lowest_plasmon_eV": 10.91, "interband_onset_eV": null, "reflectance_percent": {"450 nm": 48, "550 nm": 49, "633 nm": 59, "650 nm": 59}, "permittivity_at_633_nm": {"ε1": -6.5, "ε2": 13}, "interband_ε2": {"0.5 eV": 56, "0.75 eV": 36, "1 eV": 27, "1.25 eV": 26, "1.5 eV": 18, "2 eV": 12, "3 eV": 10, "5 eV": 5.1}, "plasmonic_quality_−ε1/ε2_at_633_nm": 0.5, "colour_CIELAB": {"L*": 77, "a*": 6, "b*": 4, "C*": 7}, "sunlight_absorbed_by_an_opaque_piece_percent": 41, "daylight_through_a_10_nm_film_percent": 38, "width_of_hyperbolic_range_eV": 0.0, "absorption_of_a_small_sphere_in_water_um2_per_um3": {"400 to 700 nm": 21, "700 to 1350 nm": 5.9}, "mean_interband_ε2_from_800_to_2500_nm": 31}, "ground_state": {"method": "r²SCAN", "program": "dft", "energy_above_hull_meV_per_atom": 75, "magnetic_order": "none"}, "notes_on_the_results": {"notes": ["The free electrons' plasma energy is 4.04 eV (5.2 along b, 3.9 at 25° from c and 2.6 at 10° from a). The plasmon is given for light polarised in the direction in which the crystal conducts best. With the transitions between bands, the lowest plasmon lies at 10.91 eV, where that polarisation's ε₁ rises through zero and ε₂, with the free electrons' part, is 0.41.", "For light polarised in the direction in which the crystal conducts best, the ε₂ of the transitions between bands is already over 1 at 0.3 eV, the lowest energy that is looked at, so no onset is given. A clear window, in which it stays under 1 just above the plasmon, is looked for only where the plasmon lies under 5 eV.", "At 633 nm, by axis, ε is −12 + 12i perpendicular to the ab plane, −9.4 + 15i along b and 2.0 + 12i along a. Depending on the polarisation, the reflectance runs from 42 to 70%, a contrast of 28 points.", "The absorption of a small sphere of it in water has no strong, clear peak between 0.5 and 5 eV, but rises to 110 μm² per μm³ by 5 eV. The sphere's plasmon needs ε₁ near −3.5 and a small ε₂.", "From 0.58 eV to 3.89 eV, ε₁ is negative for one polarisation and positive for another, and that is the widest of several such stretches. But to count as hyperbolic it has to be larger in size than ε₂ in both, and no such range is 0.05 eV wide. Within that stretch it comes nearest at 2.36 eV, where ε is −4.2 + 8.3i nearly perpendicular to the ab plane and 3.8 + 9.9i at 9° from a."]}, "run_times": {"this_property": ["r²SCAN single point with independent-particle optics (7 atoms, 360 k-points, 180-point k-mesh for the optics, 101 bands, k·p interpolation between the k-points): 97 s on 4 vCPUs (AMD EPYC)."]}}